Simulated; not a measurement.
{"series": "Co(PF3)2*, on the clean faces of conductors", "what_changes": "the face", "about": "These values are gathered from the members' own records, and the series may have further members that aren't given here. A pair of members is compared in the methods that have both. The methods disagree on it if two put it in opposite orders, each by more than any stated margin, and it's otherwise too close to tell if one is within that margin. Signs are counted likewise. A percentage is null where the mean size is within the margin. Agreement between methods doesn't show that they're right.", "quantities": [{"quantity": "the energy of Co(solid) + 6 HF(g) + 2 PH3(g) → Co(PF3)2* + 6 H2(g), in eV", "methods_and_checks": ["Plane-wave PAW DFT. rev-vdW-DF2 made the structures and vibrations, from starts that learned potentials proposed, and r²SCAN+rVV10, optB88-vdW and RPBE are single points on those structures. optB88-vdW is close kin to rev-vdW-DF2, so their agreement shows little, and RPBE has no dispersion, so it binds large fragments too weakly. A star marks what is adsorbed. Each fragment is alone in its cell on a clean face, where a film that grows is crowded and rough. Energies are electronic, with no zero-point energy unless they say so. Against 9 binding energies of H, O and small molecules on Ru, Rh and Ir, derived from measurements, the mean absolute error was 0.33 eV (29% of the mean size) in rev-vdW-DF2, 0.49 (43%) in r²SCAN+rVV10, 0.33 (29%) in optB88-vdW and 0.29 (25%) in RPBE. In rev-vdW-DF2, all of them were too strong. RPBE's error is mostly that of NH₃ and two alkanes, which it binds too weakly or not at all. In rev-vdW-DF2, 7 differences between them of over 0.2 eV (0.61 on average) were 25% off, and 100% had the right sign. So rev-vdW-DF2 missed our pass mark (0.2 eV and 25%, with differences under 50% off and 85% right in sign). Trends between faces are barely tested. No measured case had a halogen, a precursor or a large ligand, or was on Mo or a compound. In all 26 whole reactions that were checked against tabulated enthalpies (of metal halides, carbonyls and RuO₄), all four methods put the way from the gaseous precursor to the film too far uphill, by a mean 1.6 to 1.9 eV a molecule (47% to 57% of the mean size). Their spread doesn't show this error, and how it's shared among the steps is unknown."], "members": [{"member": "Co(0001)", "note": "It has a ligand that touches its Co only by another atom than the usual P, which is 3.13 Å away. It has a ligand that touches its Co only by another atom than the usual P, which is 3.13 Å away.", "rev-vdW-DF2": -4.56, "r²SCAN+rVV10": -5.15, "optB88-vdW": -4.88, "RPBE": -2.28}, {"member": "CoAl(110)", "rev-vdW-DF2": -4.66, "r²SCAN+rVV10": -4.85, "optB88-vdW": -4.99, "RPBE": -2.83}, {"member": "CoSi(100)", "note": "It has a moment, but r²SCAN+rVV10 would make the whole slab a magnet. So that method ran without spin, and its energy includes rev-vdW-DF2's change with spin, of -0.09 eV. It is 0.27 eV higher in rev-vdW-DF2 in the lowest pose found with no bond past the usual limit. The solid metal has r²SCAN+rVV10's own change with spin, which is larger than rev-vdW-DF2's. So no energy against it is given in that method where the surface takes rev-vdW-DF2's. In DFT 1 of its 6 starts didn't stay whole, and the lowest of those became Co(PF3)* + PF3*, so this minimum may be a high and short-lived one, whose energy is no guide to how strongly the face binds it.", "rev-vdW-DF2": -5.38, "optB88-vdW": -5.66, "RPBE": -3.48}, {"member": "CoSi₂(110)", "rev-vdW-DF2": -5.08, "r²SCAN+rVV10": -5.51, "optB88-vdW": -5.39, "RPBE": -3.32}, {"member": "CoSi₂(111)", "rev-vdW-DF2": -5.32, "r²SCAN+rVV10": -5.84, "optB88-vdW": -5.53, "RPBE": -3.5}], "agreement": {"margin": 0.05, "all methods but RPBE": {"on_each_member's_sign": {"agree": 5, "disagree": 0}, "on_each_pair's_order": {"agree": 9, "disagree": 1}}, "all methods": {"on_each_member's_sign": {"agree": 5, "disagree": 0}, "on_each_pair's_order": {"agree": 8, "disagree": 1, "too_close_to_tell": 1}}, "optB88-vdW against rev-vdW-DF2": {"on_each_member's_sign": {"agree": 5, "disagree": 0}, "on_each_pair's_order": {"agree": 10, "disagree": 0}, "mean_difference": -0.29, "mean_absolute_difference_as_percent_of_the_mean_size": 5.8, "mean_absolute_difference_in_changes_between_members_as_percent_of_their_mean_size": 12.2}, "r²SCAN+rVV10 against rev-vdW-DF2": {"on_each_member's_sign": {"agree": 4, "disagree": 0}, "on_each_pair's_order": {"agree": 5, "disagree": 1}, "mean_difference": -0.432, "mean_absolute_difference_as_percent_of_the_mean_size": 8.8, "mean_absolute_difference_in_changes_between_members_as_percent_of_their_mean_size": 47.8}, "RPBE against rev-vdW-DF2": {"on_each_member's_sign": {"agree": 5, "disagree": 0}, "on_each_pair's_order": {"agree": 9, "disagree": 0, "too_close_to_tell": 1}, "mean_difference": 1.92, "mean_absolute_difference_as_percent_of_the_mean_size": 38.4, "mean_absolute_difference_in_changes_between_members_as_percent_of_their_mean_size": 48.7}}}]}